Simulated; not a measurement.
{"formula": "MnFeV4O12", "space_group": "C2", "property": "infrared spectrum", "method": {"name": "r²SCAN+U (U = 1.7 eV on Mn, 2.5 eV on Fe and 1 eV on V), from the harmonic vibrations at Γ and the Born charges, with those charges from Berry phases, and with the electronic permittivity in HSE06", "program": "dft", "known_error": "In our tests of r²SCAN on 200 measured infrared and Raman lines of 41 crystals, half of the frequencies were within 1.6% and nine in ten within 7%, soft ones worst, but no intensity was compared with a measurement; none of those tests was on a magnet."}, "notes": ["In our tests HSE06's electronic permittivity was 5% below the measured one in MnO, and 7 to 25% below PBEsol+U's in four oxides.", "By symmetry, the optical modes are 25A + 26B, seen in both Raman and infrared spectra.", "Only a few kinds of bond are examined in naming a mode's motion, so it may also stretch others.", "The lines are at their harmonic, transverse frequencies. Stability away from Γ wasn't calculated. Intensities are areas, averaged over directions and for a mole of the formula as it's written. A relative one has the largest as 100. Brackets give the direction of the field that is absorbed. Only the main shares of the kinetic energy are given.", "The remaining notes are on the crystal's structure and ground state.", "In our tests on oxides, the gap in r²SCAN with a U missed measured ones by 0.5 eV on average, and was about as often too wide as too narrow.", "r²SCAN+U can choose the wrong magnetic order, or give one to a crystal that really has none."], "structure": {"cell": {"a": 10.046, "b": 9.096, "c": 5.819, "beta": 110.56}, "sites": [["Mn", "2a", 0, -0.0004, 0], ["Fe", "2b", 0, 0.8239, 0.5], ["V", "4c", 0.2008, 0.5004, 0.4911], ["V", "4c", 0.2025, 0.3221, 0.9941], ["O", "4c", 0.1189, 0.8346, 0.8891], ["O", "4c", 0.1198, 0.9904, 0.399], ["O", "4c", 0.1374, 0.4165, 0.1986], ["O", "4c", 0.1404, 0.4039, 0.6992], ["O", "4c", 0.1437, 0.6714, 0.4689], ["O", "4c", 0.1508, 0.1493, 0.9745]], "relaxed_in": "r²SCAN+U (U = 1.7 eV on Mn, 2.5 eV on Fe and 1 eV on V)", "starting_structure": "a calculated one from the Materials Project"}, "values": {"infrared_active_lines": 51, "strongest_line_cm-1": 666, "its_intensity_km_per_mol": 9334, "total_intensity_km_per_mol": 19575, "highest_polar_longitudinal_frequency_cm-1": 1013, "lines": [{"frequency_cm-1": 67, "symmetry": "B (⊥ b)", "relative_intensity": 0, "raman_active": true, "kinetic_energy": "O 55%, V 44%"}, {"frequency_cm-1": 82, "symmetry": "B (⊥ b)", "relative_intensity": 0, "raman_active": true, "kinetic_energy": "O 83%"}, {"frequency_cm-1": 88, "symmetry": "A (∥ b)", "relative_intensity": 0, "raman_active": true, "kinetic_energy": "O 56%, V 41%"}, {"frequency_cm-1": 109, "symmetry": "A (∥ b)", "relative_intensity": 0, "raman_active": true, "kinetic_energy": "O 48%, V 28%, Mn 21%"}, {"frequency_cm-1": 115, "symmetry": "A (∥ b)", "relative_intensity": 0, "raman_active": true, "kinetic_energy": "O 71%, V 25%"}, {"frequency_cm-1": 127, "symmetry": "A (∥ b)", "relative_intensity": 0, "raman_active": true, "kinetic_energy": "O 46%, V 34%, Fe 16%"}, {"frequency_cm-1": 129, "symmetry": "B (⊥ b)", "relative_intensity": 0, "raman_active": true, "kinetic_energy": "Fe 30%, Mn 28%, O 27%"}, {"frequency_cm-1": 146, "symmetry": "A (∥ b)", "relative_intensity": 0, "raman_active": true, "kinetic_energy": "O 36%, Fe 27%, V 20%"}, {"frequency_cm-1": 154, "symmetry": "B (⊥ b)", "relative_intensity": 1, "raman_active": true, "kinetic_energy": "Mn 43%, O 29%, V 15%"}, {"frequency_cm-1": 158, "symmetry": "B (⊥ b)", "relative_intensity": 0, "raman_active": true, "kinetic_energy": "O 49%, Mn 29%, V 16%"}, {"frequency_cm-1": 166, "symmetry": "B (⊥ b)", "relative_intensity": 0, "raman_active": true, "kinetic_energy": "Fe 48%, O 35%"}, {"frequency_cm-1": 184, "symmetry": "A (∥ b)", "relative_intensity": 0, "raman_active": true, "kinetic_energy": "O 81%"}, {"frequency_cm-1": 194, "symmetry": "B (⊥ b)", "relative_intensity": 0, "raman_active": true, "kinetic_energy": "O 68%, V 16%"}, {"frequency_cm-1": 205, "symmetry": "B (⊥ b)", "relative_intensity": 0, "raman_active": true, "kinetic_energy": "O 68%, V 24%"}, {"frequency_cm-1": 212, "symmetry": "A (∥ b)", "relative_intensity": 0, "raman_active": true, "kinetic_energy": "O 67%, V 24%"}, {"frequency_cm-1": 217, "symmetry": "B (⊥ b)", "relative_intensity": 0, "raman_active": true, "kinetic_energy": "O 75%, V 20%"}, {"frequency_cm-1": 226, "symmetry": "B (⊥ b)", "relative_intensity": 0, "raman_active": true, "kinetic_energy": "O 63%, V 23%"}, {"frequency_cm-1": 238, "symmetry": "A (∥ b)", "relative_intensity": 0, "raman_active": true, "kinetic_energy": "O 70%, V 29%"}, {"frequency_cm-1": 263, "symmetry": "A (∥ b)", "relative_intensity": 0, "raman_active": true, "kinetic_energy": "O 82%, V 17%"}, {"frequency_cm-1": 270, "symmetry": "A (∥ b)", "relative_intensity": 0, "raman_active": true, "kinetic_energy": "O 62%, V 18%"}, {"frequency_cm-1": 270, "symmetry": "B (⊥ b)", "relative_intensity": 3, "raman_active": true, "kinetic_energy": "O 44%, Fe 32%, V 21%"}, {"frequency_cm-1": 274, "symmetry": "A (∥ b)", "relative_intensity": 3, "raman_active": true, "kinetic_energy": "O 60%, Fe 20%"}, {"frequency_cm-1": 284, "symmetry": "B (⊥ b)", "relative_intensity": 2, "raman_active": true, "kinetic_energy": "O 69%, Mn 20%"}, {"frequency_cm-1": 288, "symmetry": "A (∥ b)", "relative_intensity": 0, "raman_active": true, "kinetic_energy": "O 75%"}, {"frequency_cm-1": 292, "symmetry": "B (⊥ b)", "relative_intensity": 0, "raman_active": true, "kinetic_energy": "O 89%"}, {"frequency_cm-1": 305, "symmetry": "B (⊥ b)", "relative_intensity": 0, "raman_active": true, "kinetic_energy": "O 74%, V 17%"}, {"frequency_cm-1": 323, "symmetry": "B (⊥ b)", "relative_intensity": 5, "raman_active": true, "kinetic_energy": "O 74%"}, {"frequency_cm-1": 335, "symmetry": "A (∥ b)", "relative_intensity": 0, "raman_active": true, "kinetic_energy": "O 87%"}, {"frequency_cm-1": 341, "symmetry": "A (∥ b)", "relative_intensity": 0, "raman_active": true, "kinetic_energy": "O 92%"}, {"frequency_cm-1": 342, "symmetry": "B (⊥ b)", "relative_intensity": 0, "raman_active": true, "kinetic_energy": "O 89%"}, {"frequency_cm-1": 356, "symmetry": "B (⊥ b)", "relative_intensity": 0, "raman_active": true, "kinetic_energy": "O 91%"}, {"frequency_cm-1": 360, "symmetry": "A (∥ b)", "relative_intensity": 0, "raman_active": true, "kinetic_energy": "O 84%"}, {"frequency_cm-1": 371, "symmetry": "B (⊥ b)", "relative_intensity": 0, "raman_active": true, "kinetic_energy": "O 91%"}, {"frequency_cm-1": 376, "symmetry": "A (∥ b)", "relative_intensity": 0, "raman_active": true, "kinetic_energy": "O 92%"}, {"frequency_cm-1": 392, "symmetry": "A (∥ b)", "relative_intensity": 3, "raman_active": true, "kinetic_energy": "O 87%"}, {"frequency_cm-1": 491, "symmetry": "B (⊥ b)", "relative_intensity": 1, "raman_active": true, "kinetic_energy": "O 62%, V 37%"}, {"frequency_cm-1": 535, "symmetry": "A (∥ b)", "relative_intensity": 0, "raman_active": true, "kinetic_energy": "O 70%, V 30%"}, {"frequency_cm-1": 591, "symmetry": "A (∥ b)", "relative_intensity": 0, "raman_active": true, "kinetic_energy": "V 69%, O 31%"}, {"frequency_cm-1": 592, "symmetry": "B (⊥ b)", "relative_intensity": 0, "raman_active": true, "kinetic_energy": "V 71%, O 29%"}, {"frequency_cm-1": 666, "symmetry": "B (⊥ b)", "relative_intensity": 100, "raman_active": true, "kinetic_energy": "O 80%, V 20%", "motion": "stretches V–O"}, {"frequency_cm-1": 673, "symmetry": "A (∥ b)", "relative_intensity": 0, "raman_active": true, "kinetic_energy": "O 80%, V 20%", "motion": "stretches V–O"}, {"frequency_cm-1": 752, "symmetry": "B (⊥ b)", "relative_intensity": 0, "raman_active": true, "kinetic_energy": "O 69%, V 31%", "motion": "stretches V–O"}, {"frequency_cm-1": 785, "symmetry": "A (∥ b)", "relative_intensity": 8, "raman_active": true, "kinetic_energy": "O 70%, V 30%", "motion": "stretches V–O"}, {"frequency_cm-1": 827, "symmetry": "B (⊥ b)", "relative_intensity": 34, "raman_active": true, "kinetic_energy": "O 69%, V 30%", "motion": "stretches V–O"}, {"frequency_cm-1": 866, "symmetry": "A (∥ b)", "relative_intensity": 0, "raman_active": true, "kinetic_energy": "O 69%, V 31%", "motion": "stretches V–O"}, {"frequency_cm-1": 882, "symmetry": "B (⊥ b)", "relative_intensity": 0, "raman_active": true, "kinetic_energy": "O 73%, V 26%", "motion": "stretches V–O"}, {"frequency_cm-1": 897, "symmetry": "A (∥ b)", "relative_intensity": 30, "raman_active": true, "kinetic_energy": "O 80%, V 20%", "motion": "stretches V–O"}, {"frequency_cm-1": 931, "symmetry": "A (∥ b)", "relative_intensity": 5, "raman_active": true, "kinetic_energy": "O 86%", "motion": "stretches V–O"}, {"frequency_cm-1": 933, "symmetry": "B (⊥ b)", "relative_intensity": 0, "raman_active": true, "kinetic_energy": "O 92%", "motion": "stretches V–O"}, {"frequency_cm-1": 937, "symmetry": "A (∥ b)", "relative_intensity": 3, "raman_active": true, "kinetic_energy": "O 81%, V 19%", "motion": "stretches V–O"}, {"frequency_cm-1": 951, "symmetry": "B (⊥ b)", "relative_intensity": 5, "raman_active": true, "kinetic_energy": "O 75%, V 24%", "motion": "stretches V–O"}]}, "ground_state": {"method": "r²SCAN+U", "program": "dft", "energy_above_hull_meV_per_atom": 8, "magnetic_order": "ferromagnetic"}, "notes_on_the_results": {"notes": ["The Born charges, as means over directions and each element's atoms, are 2.77 for Mn, 2.63 for Fe, 4.34 for V and −1.90 for O. A line's dipole needn't follow from the mean Born charges, since their principal values run from 2.25 to 3.26 for Mn, from 1.99 to 3.20 for Fe, from 3.06 to 5.71 for V and from −5.71 to −0.49 for O."]}, "run_times": {"this_property": ["r²SCAN+U finite-difference Γ-point phonons with their ground state (18 atoms, 96 k-points, spin-polarised): 21 min on 16 vCPUs (Intel Xeon).", "r²SCAN+U single point with Berry-phase polarisation, 55 runs (18 atoms, 252 k-points, spin-polarised): 50 s to 3.3 min each on 16 vCPUs, summing to 1.8 h.", "HSE06 single point (18 atoms, 36 k-points, spin-polarised): 10 min on 16 vCPUs (Intel Xeon).", "HSE06 DFPT permittivity and Born charges with their ground state (18 atoms, 36 k-points, further k-points of its own for the field's response, spin-polarised): 8.1 min on 32 vCPUs (Intel Xeon).", "Together these used 42 vCPU-hours."]}}